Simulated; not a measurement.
{"formula": "TlPuGeS3", "space_group": "P2_1/m", "property": "electric field gradients and quadrupole couplings", "method": {"name": "r²SCAN+rVV10", "program": "dft", "known_error": "In our tests on 74 crystals, none a known magnet or with a U, 83 quadrupole couplings lay typically 10% from the measured ones, but small ones can be far off, and in four salts with nearly degenerate d orbitals Fe's Mössbauer splittings were mostly 1.6 to 3 times too large."}, "notes": ["The gradients are for atoms at rest. Vzz is the tensor's principal value of largest size. A coupling is the size of eQVzz/h, for the isotope's tabulated quadrupole moment Q (Stone, IAEA, INDC(NDS)-0833, 2021). A site's number counts its element's sites in the structure's order.", "Spin–orbit coupling is left out, which can move the gradients at and beside Tl and Pu. In our tests it moved some heavy elements' by next to nothing, and Bi's in Bi₂Se₃ by over half.", "We haven't compared a gradient at Tl with measurement, so the known error doesn't cover it.", "The remaining notes are on the crystal's structure and ground state.", "A partly filled 5f shell has several states in r²SCAN, and a calculation can end in one that is up to 0.1 eV per atom above the lowest, with another gap and another ranking of the magnetic orders.", "r²SCAN puts the filled 5f levels of plutonium too high and the empty ones too low, so the real gap may be much wider than r²SCAN's.", "The ground state's band edges weren't searched for again with spin–orbit coupling, so its gap with that may be too wide. The ground state's two gaps alone don't show whether spin–orbit coupling has inverted the bands.", "With spin–orbit coupling a gap in r²SCAN+rVV10 is usually too narrow, unless the bands are inverted, so it needn't be nearer the real one than the gap without.", "r²SCAN+rVV10 can choose the wrong magnetic order, or give one to a crystal that really has none."], "caution": "Some of these results are doubtful; see the notes after them.", "structure": {"cell": {"a": 9.002, "b": 3.886, "c": 9.129, "beta": 100.89}, "sites": [["Tl", "2e", 0.1786, 0.25, 0.1681], ["Pu", "2e", 0.1784, 0.25, 0.6319], ["Ge", "2e", 0.5353, 0.25, 0.1239], ["S", "2e", 0.4892, 0.25, 0.7114], ["S", "2e", 0.7986, 0.25, 0.1435], ["S", "2e", 0.864, 0.25, 0.5868]], "relaxed_in": "r²SCAN+rVV10", "starting_structure": "a calculated one from the Alexandria database"}, "values": {"sites": {"Tl": {"Vzz_1e21_V_per_m2": 12.9, "asymmetry": 0.79}, "Pu": {"Vzz_1e21_V_per_m2": null}, "Ge": {"Vzz_1e21_V_per_m2": -7.08, "asymmetry": 0.21, "isotope": "73Ge", "quadrupole_coupling_size_MHz": 33.6, "highest_NQR_line_MHz": 5.57}, "S1": {"Vzz_1e21_V_per_m2": 9.45, "asymmetry": 0.87, "Vzz_axis": "along b", "isotope": "33S", "quadrupole_coupling_size_MHz": 15.9, "highest_NQR_line_MHz": 8.88}, "S2": {"Vzz_1e21_V_per_m2": 11.1, "asymmetry": 0.26, "Vzz_axis": "along a (towards a neighbouring Ge)", "isotope": "33S", "quadrupole_coupling_size_MHz": 18.6, "highest_NQR_line_MHz": 9.42}, "S3": {"Vzz_1e21_V_per_m2": 2.64, "asymmetry": 0.94, "isotope": "33S", "quadrupole_coupling_size_MHz": 4.43, "highest_NQR_line_MHz": 2.52}}}, "ground_state": {"method": "r²SCAN+rVV10", "program": "dft", "energy_above_hull_meV_per_atom": 88, "magnetic_order": "antiferromagnetic"}, "notes_on_the_results": {"notes": ["In 10²¹ V/m², Vzz comes out as +14.9 (asymmetry 0.62) at Pu. That isn't given as a value, since the f shell may be partly filled, and this calculation can't be relied on for which of its orbitals are filled.", "By Löwdin's projections, S1's p orbital along the axis of Vzz holds 1.33 electrons, and the two across it 1.58 each on average; S2's p orbital along the axis of Vzz holds 1.33 electrons, and the two across it 1.61 each on average; S3's p orbital along the axis of Vzz holds 1.48 electrons, and the two across it 1.55 each on average. These counts move charge from anions to cations, so they compare only between sites with like neighbours, and to about 0.03 electron. In our tests such counts followed large changes of a gradient, but not always those of about 10%.", "The gradients are those of the magnetic state, whose order, uneven filling of the orbitals or slight distortion can give a site a gradient or an asymmetry that the structure's symmetry forbids. Where it makes a site's atoms differ, the largest is given. Vzz runs from +2.53 to +2.64 at S3, from +12.4 to +12.9 at Tl and from −12.2 to +14.9 at Pu. An NQR line leaves out the hyperfine field of that order, which would split it.", "Where the asymmetry is near 1, Vzz's sign and axis say little.", "The remaining notes are on the crystal's structure and ground state.", "The crystal's strongest bonds, judged by their lengths, formed layers before its relaxation, and now form a three-dimensional network.", "The ground state's moments on plutonium are the spins alone, without the orbital moments that spin–orbit coupling brings. The real moments on plutonium, and their order, may be quite different, or they may vanish.", "In its magnetic order, a distortion strains the crystal by up to 0.2% and shifts atoms by up to 0.02 Å, which is averaged out in the structure that is given."]}, "run_times": {"this_property": ["r²SCAN+rVV10 single point with electric field gradients (48 atoms, 36 k-points, spin-polarised): 16 min on 16 vCPUs (AMD EPYC).", "r²SCAN+rVV10 single point (48 atoms, 36 k-points, spin-polarised): 38 min on 16 vCPUs (Intel Xeon).", "Together these used 14 vCPU-hours."]}}